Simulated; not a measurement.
{"material": "amorphous Hf₅₈Nb₂₀Y₁₂La₁₀ oxide", "family": "amorphous high-κ oxides", "design": {"base": "Hf", "second": "Nb", "second_percent": 20, "third": "Y", "third_percent": 12, "fourth": "La", "fourth_percent": 10, "nitrogen": 0}, "nominal_atomic_percent": {"Hf": 19.4, "La": 3.34, "Nb": 6.69, "O": 66.56, "Y": 4.01}, "method": "One cell of this glass, which learned potentials quenched from the melt and DFT then relaxed. One cell's values scatter about the glass's. Springs kept the hot anions from pairing. So fast a quench leaves more disorder than a real glass has, and the composition may really crystallise or unmix. VASP then calculated the cells in r²SCAN+rVV10 at one k-point, without spin. A cell counts as relaxed if no force is over 0.15 eV/Å. A learned potential proposes how the ions follow a strain or a field, and directions in which it slides are pinned. That can leave one cell's modulus a fifth too high. The moduli are Voigt's averages, an upper bound. Neighbours are counted within 1.32 times the cation's usual distance to its three nearest anions, and their means are over the cations. The mean bond length averages each kind of bond's median. The formation energy is from the elements' crystals and molecules, whose runs had their own cutoff and k-meshes, with no correction. The electrons' responses are plain r²SCAN's. The spectrum is of independent electrons on a finer mesh, with the empty bands raised by HSE06's shift. Tauc's line is fitted where α is 30,000 to 200,000 per cm, and no gap is given where it ends well below the cells' lowest transitions. The index is at 633 nm, from ε∞ in a finite field, with that spectrum's dispersion.", "check_against_measurements": {"summary": "Against measurements on dense films and bulk glasses of oxides and oxynitrides, this method's mean error, and its root-mean-square error in a change, were: density 1% low and 5% (45 cases); Young's modulus 18% low and 21% (29 cases); index 1% high and 3% (34 cases); dielectric constant κ 3% low and 37% (76 cases); Tauc gap 13% low and 23% (31 cases, and 1 with no value). Over amorphous materials of all sorts, they were 1% high and 2% for 50 bond lengths, and 1% high and 13% for 53 coordination numbers. No formation energy or thermal conductivity was compared.", "properties": {"density": {"bar": "met", "least_change_taken_as_resolved": "12%"}, "Young's modulus": {"bar": "missed, with an error in a change of 21% (23% among films), against a bar of 11% and 64% for predicting no change", "least_change_taken_as_resolved": "26%"}, "refractive index": {"bar": "missed, with an error in a change of 4.1% among films, against a bar of 3.5% and 19% for predicting no change", "least_change_taken_as_resolved": "7%"}, "dielectric constant κ": {"bar": "missed, with an error in a change of 37% (45% among films), against a bar of 15% and 90% for predicting no change", "least_change_taken_as_resolved": "57%"}, "Tauc gap": {"bar": "missed, with an error in a change of 23%, against a bar of 9% and 39% for predicting no change", "least_change_taken_as_resolved": "26%"}, "mean bond length": {"bar": "missed, with an error in a change of 2.7% among films, against a bar of 2% and 22% for predicting no change", "least_change_taken_as_resolved": "4%"}, "mean coordination number": {"bar": "missed, with an error in a change of 13% (15% among films), against a bar of 10% and 69% for predicting no change", "least_change_taken_as_resolved": "17%"}}}, "atoms_in_the_cell": {"Hf": 20, "La": 3, "Nb": 7, "O": 68, "Y": 4}, "density_g_per_cm3": 7.605, "youngs_modulus_gpa": 125.401, "mean_coordination": 6.5, "mean_bond_length_angstrom": 2.161, "formation_energy_ev_per_atom": -3.575, "static_dielectric_constant": 20.647, "refractive_index": 2.109, "tauc_gap_ev": 4.518, "bulk_modulus_gpa": 121.253, "shear_modulus_gpa": 47.227, "electronic_dielectric_constant": 4.297, "hse06_gap_between_levels_at_gamma_ev": 4.249, "failures": [], "structure_from_the_learned_potential": {"cubic_cell_side_angstrom": 11.007, "positions_angstrom": {"Hf": [[5.473, 7.53, 7.489], [1.87, 4.366, 5.053], [3.496, 5.936, 2.652], [5.155, 3.917, 10.555], [1.428, 8.404, 2.602], [7.467, 4.779, 7.379], [2.364, 7.506, 5.981], [10.632, 5.943, 7.386], [2.757, 9.442, 8.98], [6.365, 7.793, 4.466], [6.869, 5.474, 2.066], [5.322, 4.329, 4.951], [0.892, 6.805, 10.85], [8.421, 6.987, 9.606], [3.98, 9.649, 3.812], [6.66, 1.767, 3.469], [5.048, 0.579, 0.503], [6.754, 1.805, 7.962], [8.208, 2.23, 0.552], [8.458, 9.167, 6.903]], "La": [[0.002, 10.67, 0.406], [4.956, 7.59, 10.96], [2.577, 1.712, 2.659]], "Nb": [[9.337, 0.071, 3.997], [3.737, 1.76, 6.009], [0.401, 3.292, 0.146], [2.439, 1.514, 9.335], [9.765, 6.516, 4.548], [10.328, 2.514, 8.047], [7.593, 10.225, 9.944]], "O": [[5.39, 6.023, 3.669], [1.089, 2.954, 9.075], [5.115, 1.102, 7.085], [8.667, 1.855, 2.626], [7.708, 0.71, 4.773], [6.328, 3.6, 8.855], [3.72, 3.763, 6.275], [2.497, 8.111, 10.37], [9.671, 3.655, 0.992], [5.916, 9.61, 3.817], [9.913, 2.348, 10.034], [9.833, 10.072, 5.569], [3.644, 6.735, 7.403], [9.483, 7.754, 7.859], [6.613, 1.221, 1.59], [7.258, 6.621, 0.267], [10.755, 0.964, 7.286], [9.929, 6.521, 10.966], [1.942, 2.331, 5.057], [1.848, 6.496, 1.64], [0.056, 7.217, 5.795], [1.427, 4.77, 10.783], [6.689, 6.29, 8.544], [2.476, 1.074, 7.447], [4.874, 2.122, 4.425], [4.922, 5.4, 1.239], [1.942, 9.158, 7.188], [4.324, 8.154, 5.328], [7.307, 8.657, 8.798], [8.411, 7.85, 4.967], [2.434, 6.318, 4.329], [8.816, 5.527, 3.023], [0.286, 8.494, 0.881], [10.826, 1.141, 4.062], [6.602, 8.767, 6.354], [10.647, 7.589, 3.214], [6.684, 3.777, 3.432], [1.651, 5.558, 6.635], [7.934, 10.957, 8.053], [1.544, 1.674, 0.2], [0.893, 3.231, 2.047], [3.229, 0.192, 4.962], [1.282, 10.79, 9.445], [3.607, 8.115, 2.469], [4.654, 8.755, 8.857], [9.354, 10.006, 2.51], [7.093, 7.467, 2.594], [4.191, 0.008, 2.196], [3.41, 4.131, 3.584], [3.745, 0.154, 9.928], [6.15, 5.931, 6.068], [4.308, 2.449, 0.744], [0.907, 6.406, 8.865], [3.685, 2.943, 9.265], [4.279, 5.564, 9.837], [6.6, 1.209, 9.964], [6.959, 3.843, 0.599], [8.498, 2.782, 7.621], [10.938, 3.864, 6.956], [6.527, 3.325, 6.225], [1.887, 9.012, 4.521], [8.903, 8.934, 10.622], [9.099, 5.26, 8.657], [1.534, 10.393, 2.233], [0.069, 4.881, 4.382], [8.762, 0.337, 0.015], [8.959, 5.453, 6.041], [6.119, 9.8, 0.053]], "Y": [[2.698, 4.956, 8.513], [1.079, 10.863, 5.865], [10.027, 3.498, 3.133], [9.062, 7.883, 1.599]]}}, "structure_relaxed_by_dft": {"cubic_cell_side_angstrom": 10.991, "positions_angstrom": {"Hf": [[5.485, 7.516, 7.483], [1.857, 4.363, 5.051], [3.497, 5.92, 2.654], [5.143, 3.919, 10.538], [1.438, 8.381, 2.589], [7.461, 4.768, 7.369], [2.374, 7.502, 5.973], [10.625, 5.94, 7.379], [2.77, 9.441, 8.969], [6.342, 7.782, 4.454], [6.853, 5.455, 2.067], [5.314, 4.311, 4.941], [0.898, 6.797, 10.827], [8.414, 6.965, 9.599], [3.972, 9.65, 3.796], [6.635, 1.736, 3.467], [5.041, 0.59, 0.493], [6.741, 1.799, 7.933], [8.185, 2.221, 0.543], [8.455, 9.161, 6.892]], "La": [[10.988, 10.65, 0.423], [4.941, 7.588, 10.968], [2.567, 1.714, 2.671]], "Nb": [[9.324, 0.087, 3.979], [3.725, 1.759, 6.014], [0.384, 3.295, 0.162], [2.398, 1.512, 9.327], [9.761, 6.523, 4.542], [10.305, 2.514, 8.024], [7.576, 10.212, 9.922]], "O": [[5.379, 5.999, 3.666], [1.081, 2.948, 9.063], [5.102, 1.068, 7.074], [8.66, 1.81, 2.629], [7.696, 0.719, 4.79], [6.337, 3.589, 8.855], [3.702, 3.767, 6.278], [2.498, 8.126, 10.375], [9.633, 3.647, 1.008], [5.916, 9.613, 3.811], [9.885, 2.363, 10.016], [9.813, 10.057, 5.557], [3.651, 6.726, 7.386], [9.478, 7.744, 7.854], [6.608, 1.224, 1.574], [7.251, 6.591, 0.268], [10.744, 0.959, 7.275], [9.924, 6.498, 10.952], [1.939, 2.327, 5.061], [1.86, 6.479, 1.626], [0.06, 7.224, 5.789], [1.41, 4.762, 10.757], [6.698, 6.277, 8.538], [2.476, 1.068, 7.435], [4.865, 2.129, 4.426], [4.904, 5.381, 1.235], [1.954, 9.156, 7.17], [4.322, 8.137, 5.302], [7.291, 8.642, 8.775], [8.397, 7.842, 4.934], [2.416, 6.312, 4.316], [8.789, 5.544, 3.006], [0.283, 8.477, 0.878], [10.834, 1.129, 4.045], [6.607, 8.746, 6.338], [10.64, 7.573, 3.201], [6.698, 3.754, 3.446], [1.647, 5.568, 6.619], [7.926, 10.949, 8.035], [1.524, 1.68, 0.221], [0.865, 3.244, 2.063], [3.226, 0.196, 4.949], [1.277, 10.783, 9.437], [3.622, 8.095, 2.454], [4.652, 8.737, 8.848], [9.352, 9.979, 2.508], [7.042, 7.461, 2.567], [4.206, 0.027, 2.203], [3.406, 4.122, 3.592], [3.737, 0.149, 9.917], [6.139, 5.916, 6.059], [4.298, 2.454, 0.754], [0.927, 6.416, 8.844], [3.683, 2.926, 9.264], [4.282, 5.573, 9.811], [6.59, 1.201, 9.946], [6.937, 3.83, 0.613], [8.483, 2.782, 7.567], [10.947, 3.859, 6.939], [6.491, 3.304, 6.239], [1.896, 8.999, 4.506], [8.883, 8.908, 10.594], [9.105, 5.233, 8.645], [1.558, 10.374, 2.237], [0.057, 4.88, 4.374], [8.747, 0.331, 0.016], [8.95, 5.455, 6.038], [6.102, 9.792, 0.051]], "Y": [[2.717, 4.947, 8.475], [1.076, 10.839, 5.841], [9.966, 3.5, 3.146], [9.034, 7.862, 1.6]]}}, "run_times": ["melt and quench on the learned potential PET-MAD-S 1.6 (with VASP's single points, to correct its pressure), 6 runs (98 to 102 atoms): 9,888 to 12,669 s each on 4 vCPUs (AMD EPYC).", "r²SCAN+rVV10 relaxation in VASP, 6 runs (98 to 102 atoms): 501 to 990 s each on 16 vCPUs (AMD EPYC, Intel Xeon).", "r²SCAN response to a field in VASP, 4 runs (98 to 102 atoms): 2,130 to 3,770 s each on 16 vCPUs (AMD EPYC, Intel Xeon).", "r²SCAN+rVV10 force constants in VASP, 4 runs (98 to 102 atoms): 706 to 1,027 s each on 16 vCPUs (AMD EPYC, Intel Xeon).", "r²SCAN+rVV10 elastic constants in VASP, 6 runs (98 to 102 atoms): 1,049 to 4,305 s each on 16 vCPUs (AMD EPYC, Intel Xeon).", "HSE06 levels in VASP, 4 runs (98 to 102 atoms): 211 to 419 s each on 16 vCPUs (AMD EPYC, Intel Xeon).", "r²SCAN optical spectrum in VASP, 4 runs (98 to 102 atoms): 816 to 1,978 s each on 16 vCPUs (AMD EPYC, Intel Xeon)."]}